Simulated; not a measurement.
{"formula": "Ca3Cu6Al2", "space_group": "Im-3m", "property": "relaxed structure and formation energy", "method": {"name": "r²SCAN", "program": "dft", "known_error": "On alloys and other crystals with few anions or none in our tests, it missed measured formation enthalpies by 0.05 eV per atom and volumes by 1.5% on average. Its competing phases and elements may have used any of our builds. Put on one zero, their energies agreed within 0.13 meV per atom in nine of ten, but about one magnetic run in fifty ended in another state."}, "notes": ["A learned potential took the relaxation's first steps, and DFT finished it. No distortion of lower symmetry was looked for, except any that an order of spins or orbitals brings, so the crystal may be unstable against one.", "The hull is built from a list of measured and predicted phases of these elements, in the same method. Most of those were relaxed by a learned potential and then loosely by DFT, which in a few left the potential's cell as it was.", "In our tests the cohesive energies of 22 transition metals missed by 0.4 eV per atom on average, and a compound carries its elements' errors in proportion.", "The states at the Fermi level are averaged over about 0.1 eV.", "The formation energy is relative to fcc Ca, fcc Cu and fcc Al.", "Our list of phases has no other structure of this formula, so none was compared."], "values": {"formation_energy_eV_per_atom": -0.186, "energy_above_hull_meV_per_atom": 48, "cohesive_energy_eV_per_atom": 3.53, "band_gap_eV": 0.0, "states_at_fermi_level_per_eV_per_atom": 0.56, "unenhanced_sommerfeld_coefficient_mJ_per_K2_per_mol_of_atoms": 1.33, "density_g_per_cm3": 4.7, "volume_Å3_per_atom": 17.82, "magnetic_order": "none", "dimensions_of_bonding": 3, "is_polar": false, "nearest_neighbours_Å": {"Cu–Al": 2.52, "Ca–Cu": 2.96}, "neighbours": {"Ca": "8 Cu (4 at 2.96 and 4 at 3.04 Å), 4 Al at 3.28 Å and 5 Ca (4 at 3.80 and 1 at 3.85 Å)", "Cu": "2 Al at 2.52 Å, 6 Cu (4 at 2.67 and 2 at 3.18 Å) and 4 Ca (2 at 2.96 and 2 at 3.04 Å)", "Al": "6 Cu at 2.52 Å and 6 Ca at 3.28 Å [icosahedron]"}, "lowest_mixture_of_other_formulas": [{"formula": "Ca3Cu4Al2", "space_group": "C2/m", "share_of_atoms": 0.491, "formation_energy_eV_per_atom": -0.261, "structure_is_from": "Alexandria"}, {"formula": "CaCu2Al", "space_group": "P6_3/mmc", "share_of_atoms": 0.291, "formation_energy_eV_per_atom": -0.279, "structure_is_from": "Alexandria"}, {"formula": "CaCu5", "space_group": "P6/mmm", "share_of_atoms": 0.218, "formation_energy_eV_per_atom": -0.115, "structure_is_from": "the Materials Project"}], "energy_above_that_mixture_meV_per_atom": 48}, "structure": {"cell": {"a": 9.222}, "sites": [["Ca", "12e", 0.2913, 0, 0], ["Cu", "24h", 0, 0.3277, 0.3277], ["Al", "8c", 0.25, 0.25, 0.25]], "relaxed_in": "r²SCAN", "before_relaxation": {"source": "a calculated one from the Alexandria database", "space_group": "Im-3m", "cell": {"a": 9.295}, "sites": [["Ca", "12e", 0.2891, 0, 0], ["Cu", "24h", 0, 0.328, 0.328], ["Al", "8c", 0.25, 0.25, 0.25]]}}, "notes_on_the_results": {"notes": ["The relaxed crystal is itself among the listed phases, one from Alexandria.", "No lower state came from starting with parallel spins."]}, "run_times": {"relaxation_and_ground_state": ["The learned potential PET-MAD, first guess at the structure, which DFT may not use (22 atoms): 13 s on 4 vCPUs (AMD EPYC).", "r²SCAN single point, 4 runs (22 atoms): from 10 s (5×5×5 k-mesh, light settings) to 52 s (3×3×3 k-mesh, spin-polarised) on 4 vCPUs (Intel Xeon), summing to 2.1 min.", "r²SCAN single point (22 atoms, 7×7×7 k-mesh): 13 s on 16 vCPUs (Intel Xeon).", "r²SCAN relaxation (22 atoms, 5×5×5 k-mesh, 5 steps): 15 s on 16 vCPUs (Intel Xeon).", "r²SCAN single point with band energies (22 atoms, 5×5×5 k-mesh, bands at 39 k-points): 9 s on 16 vCPUs (AMD EPYC).", "Together these used 19 vCPU-minutes."]}}